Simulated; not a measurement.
{"formula": "DyCuGe", "space_group": "P6_3mc", "property": "sound speeds, the Debye temperature, and rough estimates of the thermal conductivity", "method": {"name": "Christoffel's equation for sound, starting from the crystal as relaxed in r²SCAN", "program": "VASP 6.6.1", "run_in": "r²SCAN", "by_quantity": ["Debye temperature, longitudinal speed of sound, transverse speed of sound: r²SCAN, from the elastic constants"], "in_general": "The elastic constants, from strained cells in the ground state's own method, give the speeds and the Debye temperature. Cahill's model gives the conductivity of a glass, and Slack's formula a rough one for the crystal, with no scattering calculated and the anharmonicity guessed from Poisson's ratio. In our test on 51 measured crystals, with r²SCAN's elastic constants, Slack's was typically off by a factor of 2.6, either way. The ground state's own program gives the stresses. Our own scripts fit the elastic constants to them, and apply the published formulas.", "caveats": ["Our PAW files hold the 4f electrons of Dy in the core, as those of a trivalent ion, so its 4f moments and levels are left out unless a method treats that shell by name."]}, "caution": "Some of these results are doubtful; see the notes after them.", "structure": {"cell": {"a": 4.211, "c": 7.312}, "sites": [["Dy", "2a", 0, 0, 0], ["Cu", "2b", "1/3", "2/3", 0.2244], ["Ge", "2b", "1/3", "2/3", 0.7714]], "relaxed_in": "r²SCAN", "starting_structure": "a calculated one from the Materials Project"}, "values": {"longitudinal_sound_speed_of_a_polycrystal_in_km/s": 4.45, "shear_sound_speed_of_a_polycrystal_in_km/s": 2.53, "Debye_mean_of_the_sound_speeds_in_km/s": 2.75, "highest_sound_speed_in_any_direction_in_km/s": 5.09, "lowest_sound_speed_in_any_direction_in_km/s": 1.81, "acoustic_impedance_of_a_polycrystal_in_MRayl": 39.3, "Debye_temperature_from_the_elastic_constants_in_K": 309, "least_lattice_thermal_conductivity_at_300_K_by_Cahill's_model_in_W/(m_K)": 0.7, "lattice_thermal_conductivity_at_300_K_by_Slack's_formula_in_W/(m_K)": null}, "notes_on_the_results": {"notes": ["Sound, from the elastic constants by VASP's r²SCAN: in a polycrystal 4.45 km/s lengthwise and 2.53 in shear, from a bulk modulus of 99.4 GPa, a shear modulus of 56.4 GPa and a density of 8.83 g/cm³. Its acoustic impedance is 39.3 MRayl.", "The three waves' speeds in km/s are 5.09, 2.87 and 2.83 along a; 3.11, 2.87 and 2.87 along c. Over all directions they range from 1.81 to 5.09.", "Debye temperature: 309 K, from a mean speed of 2.75 km/s, which is over the single crystal's directions and weights the slowest waves most.", "Cahill's model gives 0.70 W/(m K) at 300 K for the conductivity that its lattice would have as a glass, which is roughly the least that it could have.", "In r²SCAN it is a metal, whose electrons carry and scatter heat, so Slack's estimate is left out.", "The constants are rough, as the different strains' results disagree by up to 12 GPa."], "on_the_method": {"caveats": ["The constants are rough, as the different strains' results disagree by up to 12 GPa."]}}, "run_times": {"this_calculation": ["The learned potential PET-OMat, finite-difference Hessian to precondition DFT's relaxation, 4 runs (6 atoms): 9 to 12 s each on 4 vCPUs (Intel Xeon), summing to 43 s.", "VASP, r²SCAN relaxation in a fixed cell for the elastic constants, 2 runs (6 atoms, 2,560 k-points, 3 steps): 8.0 to 8.5 min each on 16 vCPUs (Intel Xeon).", "VASP, r²SCAN relaxation in a fixed cell for the elastic constants, 2 runs (6 atoms, 2,560 k-points, 3 steps): 19 to 20 min each on 32 vCPUs (AMD EPYC).", "Together these used 26 vCPU-hours."]}}